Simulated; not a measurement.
{"formula": "YC2", "space_group": "I4/mmm", "property": "core-level binding energy in X-ray photoemission", "of": {"line": "Y 3d5/2"}, "method": {"name": "HSE06 without the valence electrons' spin–orbit coupling, with a core electron lifted to the Fermi level on one atom in a supercell of 48 atoms, and the valence electrons relaxed (ΔSCF)", "program": "dft", "known_error": "In our tests without moments, this calculation in HSE06 put 15 measured lines of elements past Ti too low by 0.4 to 2.8 eV, so only differences between one element's crystals should be set against measurements."}, "notes": ["The energies are the calculation's own, with no measured line to set their scale. In the supercell, the DFT code's search for a lower state of the electrons was off. Satellites, vibrations and surfaces are left out.", "The remaining notes are on the crystal's structure and ground state.", "A real form can lie above another if it is made at high pressure or temperature. DFT can also misrank two forms, as r²SCAN puts rutile above anatase, and hcp Co above bcc."], "caution": "The crystal's structure or ground state is in some doubt; see the notes after the results.", "values": {"binding_energy_from_the_fermi_level_eV": 155.49, "counted_from": "the Fermi level"}, "structure": {"cell": {"a": 3.676, "c": 6.186}, "sites": [["Y", "2a", 0, 0, 0], ["C", "4e", 0, 0, 0.3955]], "relaxed_in": "r²SCAN", "starting_structure": "a measured one from the Crystallography Open Database"}, "ground_state": {"method": "r²SCAN", "program": "dft", "energy_above_hull_meV_per_atom": 53, "magnetic_order": "none"}, "notes_on_the_results": {"notes": ["The same calculation in plain r²SCAN gives 156.85 eV. Part of that difference is the core's own, and alike in all of the element's crystals.", "The remaining notes are on the crystal's structure and ground state.", "Another structure of this formula, one from OQMD in space group C2/m, lies 20 meV per atom below the crystal."]}, "run_times": {"this_property": ["HSE06 single point (3 atoms, 720 k-points): 77 s on 16 vCPUs (AMD EPYC).", "HSE06 ΔSCF core-level binding energy from a ground state and a spin-polarised core-hole run (48 atoms, 45 k-points): 11 min on 32 vCPUs (AMD EPYC).", "r²SCAN single point (3 atoms, 720 k-points): 9 s on 4 vCPUs (Intel Xeon).", "r²SCAN ΔSCF core-level binding energy from a ground state and a spin-polarised core-hole run (48 atoms, 45 k-points): 55 s on 16 vCPUs (Intel Xeon).", "Together these used 6.3 vCPU-hours."]}}